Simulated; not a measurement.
{"step": "CH3C(O)O* + O* → CH2C(O)O* + OH*", "face": "Rh(111)", "about": "Part of a network of reactions for the thermal atomic layer deposition of Rh on itself. The slab was cut from the crystal at rev-vdW-DF2's lattice (a = 3.811 Å), and is 6.6 Å thick, with its lowest 50% of atoms held. In rev-vdW-DF2's tests of this slab with Cl, CO and an adatom, a finer k-mesh than the energies' moved an energy of adsorption by up to 0.01 eV (0.6%), a wider cell (where the site was the same) by 0.04 eV (2.1%), and more held layers by 0.06 eV (3.0%), where the percentages are of those energies' mean size. The clean slab has no moment in rev-vdW-DF2, but r²SCAN+rVV10 has a magnetic state that is 3 meV an atom lower, which isn't used.", "method": "Plane-wave PAW DFT in our DFT code. rev-vdW-DF2 made the structures and vibrations, from starts that learned potentials proposed, and r²SCAN+rVV10, optB88-vdW and RPBE are single points on those structures. optB88-vdW is close kin to rev-vdW-DF2, so their agreement shows little, and RPBE has no dispersion, so it binds large fragments too weakly. A star marks what is adsorbed. Each fragment is alone in its cell on a clean face, where a film that grows is crowded and rough. Energies are electronic, with no zero-point energy unless they say so. The slab is Rh64, with its lowest 32 atoms held, in a cell of 1.01 nm² by 25 Å, with a dipole correction. Its k-mesh is 2×2 shifted for structures and 3×3 shifted for energies, which are extrapolated from a Gaussian smearing of 0.2 eV. Each energy had a search for lower electronic states. rev-vdW-DF2's also tested for a magnet, and the other methods have spin only where it found one. Wavenumbers are with the slab held still, so by the reduced mass the stretch of a bond to one of its atoms is too low, by up to about half where that atom is much the lighter. Reactants and products are each at their lowest found, and apart, from runs that aren't among those timed here. Atoms count as bonded within 1.22 times the sum of their covalent radii plus 0.1 Å, and hollows of different stacking aren't told apart.", "search": "The learned potential PET-MAD began 18 scans and 40 guesses with the bonds half made, and refined the lowest, which it also tried at 24 other places. Another learned potential climbed from 32 copies of the lowest tops. DFT tried 3 of the lowest paths, and a lower one may exist. Moves between sites and conformers are taken to be faster than the step. One calculator jumped between all these structures, which is the likely cause of any warning on its trajectory's energy.", "known_errors": ["Against 15 barriers of small molecules on Ru, Rh, Ir and NiAl, derived from measurements (three are those of functionals that match molecular beams, one of them RPBE), the mean absolute error was 0.41 eV (46% of the mean size) in rev-vdW-DF2, 0.50 (55%) in r²SCAN+rVV10, 0.35 (39%) in optB88-vdW and 0.16 (18%) in RPBE. On average rev-vdW-DF2 put the 7 from the gas 0.56 eV (77%) too low, the 5 splittings on the surface 0.29 eV (31%) too low and the 3 recombinations 0.28 eV (22%) too high. In rev-vdW-DF2, 29 differences between them of over 0.2 eV (0.87 on average) were 58% off, and 86% had the right sign. So rev-vdW-DF2 missed our pass mark (0.2 eV and 25%, with differences under 50% off and 85% right in sign). RPBE met it. Trends between faces are barely tested. No measured case had a halogen, a precursor or a large ligand, or was on Mo or a silicide.", "A random 162 steps were searched again on PET-MAD alone, about three times as hard and from another seed. In rev-vdW-DF2 its top was over 0.1 eV lower (about 14% of a typical barrier) in 24, and that much higher in 11. Only 10 of the lower ones were converged saddles that lead to the products, and those were at most 0.5 eV lower.", "As a test of the program alone, VASP made r²SCAN+rVV10 single points on the same structures for 1099 steps of smaller fragments without spin. Its barriers differed from our DFT code's by a mean 0.004 eV (0.6% of their mean size), and by at most 0.03."], "outcome": "The top is a saddle that was converged on DFT's forces, with a negative curvature along its mode. DFT relaxations from its two sides gave the structures before and after it. Those could stop at 0.05 eV/Å, so either may be a shelf and no true minimum.", "top_above_the_reactants_eV": {"rev-vdW-DF2": 1.79, "r²SCAN+rVV10": 1.81, "optB88-vdW": 1.81, "RPBE": 2.05, "range": "0.26 eV, 14% of their mean size (0.02 eV without RPBE)"}, "reaction_energy_eV": {"rev-vdW-DF2": 0.66, "r²SCAN+rVV10": 0.52, "optB88-vdW": 0.73, "RPBE": 1.1, "range": "0.58 eV, 77% of their mean size (0.21 eV without RPBE)", "signs": "agree"}, "rates": {"about": "By transition-state theory, at kT/h over the highest in free energy of the top and the two sides, with no tunnelling, diffusion or count of equivalent paths. Where two fragments meet, a constant is per site, and is to be multiplied by both coverages. The adsorbate's atoms vibrate harmonically on a rigid slab, with imaginary modes and those under 50 cm⁻¹ raised to that, which understates the entropy of what is loosely bound.", "°C": [200, 300, 400], "forward": {"rev-vdW-DF2_zero_point_change_to_the_top_eV": -0.11, "rev-vdW-DF2_prefactor_over_the_top_at_300_°C_per_s": "8.9e+11", "log10_rate_constant_per_s": {"rev-vdW-DF2": [-5.9, -2.8, -0.6], "r²SCAN+rVV10": [-6.2, -3.0, -0.8], "optB88-vdW": [-6.1, -3.0, -0.7], "RPBE": [-8.7, -5.1, -2.5], "range": [2.8, 2.3, 1.9], "range_without_RPBE": [0.3, 0.2, 0.2]}}, "backward": {"rev-vdW-DF2_zero_point_change_to_the_top_eV": -0.06, "rev-vdW-DF2_prefactor_over_the_top_at_300_°C_per_s": "7.2e+12", "log10_rate_constant_per_s": {"rev-vdW-DF2": [1.5, 3.5, 4.9], "r²SCAN+rVV10": [-0.3, 2.0, 3.6], "optB88-vdW": [2.0, 3.9, 5.2], "RPBE": [3.4, 5.0, 6.2], "range": [3.7, 3.0, 2.6], "range_without_RPBE": [2.3, 1.9, 1.6]}}}, "in_rev-vdW-DF2": {"apart": {"CH3C(O)O*": "O to 1 Rh (×2)", "O*": "O to 3 Rh", "CH2C(O)O*": "C to 1 Rh; O to 1 Rh (×2)", "OH*": "O to 3 Rh"}, "along_the_path": {"before": {"eV_against_the_top_on_the_structures_mesh": -1.78, "parting_C1–H4_Å": 1.1, "forming_H4–O8_Å": 4.09, "bonded": "O to 1 Rh (×2); O to 3 Rh"}, "top": {"eV_against_the_top_on_the_structures_mesh": 0.0, "parting_C1–H4_Å": 1.84, "forming_H4–O8_Å": 1.03, "bonded": "O to 1 Rh (×2); O to 2 Rh"}, "after": {"eV_against_the_top_on_the_structures_mesh": -0.91, "parting_C1–H4_Å": 2.28, "forming_H4–O8_Å": 0.98, "bonded": "C to 1 Rh; O to 1 Rh (×2); O to 2 Rh"}}, "at_the_top": {"bonds_to_the_slab_Å": {"O6–Rh(s)": [2.02], "O7–Rh(s)": [2.02], "O8–Rh(s)": [2.08, 2.09]}, "own_bonds_Å": {"C1–H2": 1.09, "C1–H3": 1.09, "C1–C5": 1.4, "C5–O6": 1.32, "C5–O7": 1.32, "H4–O8": 1.03}, "bader_charge_e": -1.26, "bader_charges_e": {"C1": -0.13, "H2": 0.05, "H3": 0.05, "H4": 0.54, "C5": 1.25, "O6": -1.02, "O7": -1.02, "O8": -0.98}, "work_function_eV": {"clean": 5.43, "with_it": 5.48}, "d_band_centre_of_the_bonded_atoms_when_clean_eV": -1.77, "largest_move_of_a_slab_atom_Å": 0.06, "wavenumbers_cm-1": "205i 77 90 120 148 281 297 355 436 520 577 608 673 710 822 909 947 962 1204 1270 1425 2479 3053 3156", "structure_Å": "C1 0.00 0.00 3.24; H2 -0.74 0.66 3.70; H3 0.21 -0.96 3.71; H4 -1.29 -0.75 2.16; C5 0.98 0.56 2.42; O6 2.03 -0.15 2.05; O7 0.88 1.83 2.05; O8 -2.00 -1.17 1.55; Rh(s) 2.35 -0.24 0.06; Rh(s) 0.98 2.13 0.06; Rh(s) -1.71 -2.59 0.05; Rh(s) -3.09 -0.21 0.05"}}, "run_times": ["a search for a fragment's poses with the learned potential PET-MAD (71 atoms): 296 s on 16 vCPUs (AMD EPYC).", "a search for a step's saddles with the learned potential PET-MAD (72 atoms): 1,179 s on 16 vCPUs (AMD EPYC).", "rev-vdW-DF2 search for a saddle and its ends in our DFT code, with the learned potential PET-MAD choosing the steps, 2 runs (72 atoms): 138 to 1,010 s each on 16 vCPUs (AMD EPYC).", "rev-vdW-DF2 relaxation of a slab in our DFT code (64 atoms): 27 s on 16 vCPUs (AMD EPYC).", "rev-vdW-DF2 single point on a slab in our DFT code, with a search for lower electronic states, 3 runs (64 to 72 atoms): 18 to 311 s each on 16 vCPUs (AMD EPYC).", "r²SCAN+rVV10 single point on a slab in our DFT code, with a search for lower electronic states, 2 runs (64 to 72 atoms): 101 to 180 s each on 16 vCPUs (AMD EPYC).", "optB88-vdW single point on a slab in our DFT code, with a search for lower electronic states, 2 runs (64 to 72 atoms): 40 to 55 s each on 16 vCPUs (AMD EPYC).", "RPBE single point on a slab in our DFT code, with a search for lower electronic states, 2 runs (64 to 72 atoms): 29 to 42 s each on 16 vCPUs (AMD EPYC).", "searches for saddles and their ends with a learned potential, and not DFT (72 atoms): 22 s on one shared H100.", "rev-vdW-DF2 force constants of an adsorbate by finite differences in our DFT code, 2 runs (72 atoms): 360 to 434 s each on 16 vCPUs (AMD EPYC)."]}